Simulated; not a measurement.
{"formula": "Ag3AuIn", "space_group": "Pnma", "property": "electric field gradients and quadrupole couplings", "method": {"name": "r²SCAN", "program": "dft", "known_error": "In our tests on 74 crystals, 83 quadrupole couplings of various elements lay typically 10% from the measured ones, and within 25% four times in five, though small ones can be far off."}, "notes": ["Spin–orbit coupling is left out, which can move the gradients at and beside Au and In. In our tests it moved some heavy elements' by next to nothing, and Bi's in Bi₂Se₃ by over half."], "caution": "Some of these results are doubtful; see the notes after them.", "values": {"sites": null}, "structure": {"cell": {"a": 5.14, "b": 4.772, "c": 14.909}, "sites": [["Ag", "4c", 0.162, 0.25, 0.0957], ["Ag", "4c", 0.1709, 0.25, 0.5045], ["Ag", "4c", 0.1829, 0.25, 0.7], ["Au", "4c", 0.1759, 0.25, 0.9], ["In", "4c", 0.1598, 0.25, 0.3089]], "relaxed_in": "r²SCAN", "starting_structure": "a calculated one from the Alexandria database"}, "ground_state": {"method": "r²SCAN", "program": "dft", "energy_above_hull_meV_per_atom": 44, "magnetic_order": "none"}, "notes_on_the_results": {"notes": ["The gradients are for atoms at rest. Vzz is the tensor's principal value of largest size, in 10²¹ V/m², and η its asymmetry. C_Q is the size of eQVzz/h, for ¹⁹⁷Au, which has spin 3/2 and Q = +547 mb (Stone, IAEA, INDC(NDS)-0833, 2021). A site's number counts its element's sites in the structure's order. None is given as a value, since a gradient at Au didn't settle.", "The gradient at Au didn't settle, since its Vzz of about −0.85 changes by 0.67 on a coarser mesh of k-points.", "Vzz at other sites: Ag1 −1.81 (with η = 0.94, so of unsure sign), Ag2 +1.50, Ag3 +2.56, In −2.76.", "At another element's site that isn't called unsure, a coarser mesh of k-points may change the gradient by up to a quarter, or by 0.04 × 10²¹ V/m² where it is small."]}, "run_times": {"this_property": ["r²SCAN single point with electric field gradients, 2 runs (20 atoms, 800 eV cutoff): 75 s (270 k-points) and 1.9 min (486 k-points) on 16 vCPUs (Intel Xeon)."]}}